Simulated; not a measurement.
{"formula": "BaAg2O2", "space_group": "I4_1/amd", "property": "effective masses", "method": {"name": "r²SCAN without spin–orbit coupling or phonons, as the bare bands' conductivity masses, averaged over each edge's carriers at 300 K", "program": "The DFT code and BoltzTraP2 26.3.1", "known_error": "In our tests against HSE06 with spin–orbit coupling, r²SCAN's mean masses were 8% off for the electrons of 12 semiconductors and 13% off for the holes of nine, which were mostly too light."}, "notes": ["A carrier's mass is the harmonic mean over directions.", "The distance to the next band is the least at one k-point, among the states within 0.1 eV of the edge.", "Spin–orbit coupling splits a degenerate valence top, and can make the holes' density-of-states mass lighter.", "The remaining notes are on the crystal's structure and ground state.", "r²SCAN puts Cu's and Ag's filled d levels too high, so such a compound's gap is typically 0.8 to 1.5 eV too narrow, and can close."], "structure": {"origin_choice": 2, "cell": {"a": 5.856, "c": 10.813}, "sites": [["Ag", "8c", 0, 0, 0], ["Ba", "4b", 0, 0.25, 0.375], ["O", "8e", 0, 0.25, 0.1363]], "relaxed_in": "r²SCAN", "starting_structure": "a calculated one from the Materials Project"}, "values": {"electron_mass_mₑ": 0.84, "electron_masses_by_direction_mₑ": {"in the ab plane": 2.1, "along c": 0.38}, "electron_density_of_states_mass_mₑ": 1.4, "effective_density_of_conduction_states_at_300_K_per_cm3": 3.9e+19, "conduction_bottom_at": "Γ", "distance_to_the_next_conduction_band_eV": 0.38, "hole_mass_mₑ": 1.6, "hole_masses_by_direction_mₑ": {"in the ab plane": 1.2, "along c": 3.4}, "hole_density_of_states_mass_mₑ": 2.6, "effective_density_of_valence_states_at_300_K_per_cm3": 1.1e+20, "valence_top_at": "Γ", "distance_to_the_next_valence_band_eV": 0.0}, "ground_state": {"method": "r²SCAN", "program": "dft", "energy_above_hull_meV_per_atom": 17, "magnetic_order": "none"}, "notes_on_the_results": {"notes": ["Two bands meet at the valence top."]}, "run_times": {"this_property": ["r²SCAN single point with band energies, 3 runs (10 atoms, 75 k-points): from 12 s (bands at 38 k-points) to 22 s (bands at 110 k-points) on 4 vCPUs (AMD EPYC), summing to 47 s.", "r²SCAN single point with band energies, 3 runs (10 atoms, 75 k-points): from 12 s (bands at 138 k-points) to 18 s (bands at 320 k-points) on 16 vCPUs (AMD EPYC), summing to 48 s.", "BoltzTraP2, band interpolation and Boltzmann transport (10 atoms, 5 bands, 312 irreducible k-points): 10 s on 4 vCPUs (AMD EPYC).", "Together these used 17 vCPU-minutes."]}}